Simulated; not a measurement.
{"formula": "Ba2InSbS5", "space_group": "Cmc2_1", "property": "infrared spectrum", "method": {"name": "r²SCAN+rVV10, from the harmonic vibrations at Γ and the Born charges, with the response to a field in r²SCAN", "program": "dft", "known_error": "In our tests of r²SCAN on 200 measured infrared and Raman lines of 41 crystals, half of the frequencies were within 1.6% and nine in ten within 7%, soft ones worst, but no intensity was compared with a measurement."}, "notes": ["By symmetry, the optical modes are 9A2, seen in Raman spectra alone; and 17A1 + 8B1 + 17B2, seen in both Raman and infrared spectra.", "Only a few kinds of bond are examined in naming a mode's motion, so it may also stretch others.", "The lines are at their harmonic, transverse frequencies, and a negative one is imaginary. Stability away from Γ wasn't calculated. Intensities are areas, averaged over directions and for a mole of the formula as it's written. A relative one has the largest as 100, and is null where symmetry forbids the line. Brackets give the direction of the field that is absorbed. Only the main shares of the kinetic energy are given.", "The values leave out spin–orbit coupling.", "The remaining notes are on the crystal's structure and ground state.", "The gap in r²SCAN+rVV10 is typically 20 to 30% too narrow, by our tests."], "caution": "Some of these results are doubtful; see the notes after them.", "structure": {"cell": {"a": 4.148, "b": 18.252, "c": 12.728}, "sites": [["Ba", "4a", 0, 0.1127, 0], ["Ba", "4a", 0, 0.131, 0.3808], ["In", "4a", 0, 0.4413, 0.2404], ["Sb", "4a", 0, 0.2189, 0.6664], ["S", "4a", 0, 0.0419, 0.6339], ["S", "4a", 0, 0.2833, 0.0289], ["S", "4a", 0, 0.3131, 0.3197], ["S", "4a", 0, 0.3528, 0.6877], ["S", "4a", 0, 0.4959, 0.909]], "relaxed_in": "r²SCAN+rVV10", "starting_structure": "a calculated one from the Alexandria database"}, "values": {"infrared_active_lines": 42, "strongest_line_cm-1": null, "as_calculated_for_the_unstable_structure": {"strongest_line_cm-1": null, "its_intensity_km_per_mol": null, "total_intensity_km_per_mol": 4357, "highest_polar_longitudinal_frequency_cm-1": 344, "lines": [{"frequency_cm-1": -72, "symmetry": "B1 (∥ a)", "relative_intensity": 100, "raman_active": true, "kinetic_energy": "Sb 58%, S 39%", "motion": "stretches Sb–S"}, {"frequency_cm-1": -60, "symmetry": "A2", "relative_intensity": null, "raman_active": true, "kinetic_energy": "Sb 77%, S 20%", "motion": "stretches Sb–S"}, {"frequency_cm-1": 42, "symmetry": "A1 (∥ c)", "relative_intensity": 0, "raman_active": true, "kinetic_energy": "S 29%, In 28%, Sb 25%"}, {"frequency_cm-1": 51, "symmetry": "A1 (∥ c)", "relative_intensity": 0, "raman_active": true, "kinetic_energy": "Ba 72%"}, {"frequency_cm-1": 57, "symmetry": "B2 (∥ b)", "relative_intensity": 0, "raman_active": true, "kinetic_energy": "Ba 67%, Sb 18%"}, {"frequency_cm-1": 60, "symmetry": "A2", "relative_intensity": null, "raman_active": true, "kinetic_energy": "In 45%, Ba 39%, S 16%"}, {"frequency_cm-1": 62, "symmetry": "A2", "relative_intensity": null, "raman_active": true, "kinetic_energy": "Ba 55%, In 22%, S 19%"}, {"frequency_cm-1": 67, "symmetry": "A1 (∥ c)", "relative_intensity": 1, "raman_active": true, "kinetic_energy": "In 40%, Ba 38%"}, {"frequency_cm-1": 68, "symmetry": "B1 (∥ a)", "relative_intensity": 0, "raman_active": true, "kinetic_energy": "In 59%, Ba 26%"}, {"frequency_cm-1": 69, "symmetry": "B2 (∥ b)", "relative_intensity": 0, "raman_active": true, "kinetic_energy": "In 50%, S 25%, Ba 19%"}, {"frequency_cm-1": 73, "symmetry": "A2", "relative_intensity": null, "raman_active": true, "kinetic_energy": "Ba 79%"}, {"frequency_cm-1": 75, "symmetry": "B2 (∥ b)", "relative_intensity": 1, "raman_active": true, "kinetic_energy": "Ba 57%, Sb 22%"}, {"frequency_cm-1": 80, "symmetry": "B1 (∥ a)", "relative_intensity": 1, "raman_active": true, "kinetic_energy": "Ba 94%"}, {"frequency_cm-1": 86, "symmetry": "A1 (∥ c)", "relative_intensity": 2, "raman_active": true, "kinetic_energy": "Ba 47%, Sb 21%, S 17%"}, {"frequency_cm-1": 89, "symmetry": "B2 (∥ b)", "relative_intensity": 0, "raman_active": true, "kinetic_energy": "In 52%, Ba 33%"}, {"frequency_cm-1": 89, "symmetry": "A1 (∥ c)", "relative_intensity": 8, "raman_active": true, "kinetic_energy": "Ba 39%, S 32%, Sb 25%"}, {"frequency_cm-1": 91, "symmetry": "B1 (∥ a)", "relative_intensity": 23, "raman_active": true, "kinetic_energy": "S 54%, Ba 21%, Sb 20%"}, {"frequency_cm-1": 92, "symmetry": "B2 (∥ b)", "relative_intensity": 4, "raman_active": true, "kinetic_energy": "Ba 51%, Sb 23%, S 22%"}, {"frequency_cm-1": 97, "symmetry": "B2 (∥ b)", "relative_intensity": 0, "raman_active": true, "kinetic_energy": "Ba 42%, Sb 33%"}, {"frequency_cm-1": 102, "symmetry": "A2", "relative_intensity": null, "raman_active": true, "kinetic_energy": "S 72%"}, {"frequency_cm-1": 110, "symmetry": "A1 (∥ c)", "relative_intensity": 3, "raman_active": true, "kinetic_energy": "Ba 58%, In 16%"}, {"frequency_cm-1": 113, "symmetry": "A1 (∥ c)", "relative_intensity": 2, "raman_active": true, "kinetic_energy": "Ba 49%, S 25%, Sb 17%"}, {"frequency_cm-1": 123, "symmetry": "B2 (∥ b)", "relative_intensity": 0, "raman_active": true, "kinetic_energy": "Ba 52%, Sb 26%, S 18%"}, {"frequency_cm-1": 143, "symmetry": "A1 (∥ c)", "relative_intensity": 0, "raman_active": true, "kinetic_energy": "S 69%"}, {"frequency_cm-1": 144, "symmetry": "B2 (∥ b)", "relative_intensity": 16, "raman_active": true, "kinetic_energy": "S 68%, Ba 16%"}, {"frequency_cm-1": 167, "symmetry": "A1 (∥ c)", "relative_intensity": 3, "raman_active": true, "kinetic_energy": "S 70%, Sb 22%", "motion": "stretches Sb–S"}, {"frequency_cm-1": 170, "symmetry": "B1 (∥ a)", "relative_intensity": 3, "raman_active": true, "kinetic_energy": "S 97%"}, {"frequency_cm-1": 171, "symmetry": "B2 (∥ b)", "relative_intensity": 17, "raman_active": true, "kinetic_energy": "S 87%"}, {"frequency_cm-1": 171, "symmetry": "A2", "relative_intensity": null, "raman_active": true, "kinetic_energy": "S 93%"}, {"frequency_cm-1": 179, "symmetry": "A2", "relative_intensity": null, "raman_active": true, "kinetic_energy": "S 92%"}, {"frequency_cm-1": 179, "symmetry": "A1 (∥ c)", "relative_intensity": 20, "raman_active": true, "kinetic_energy": "S 82%"}, {"frequency_cm-1": 179, "symmetry": "B1 (∥ a)", "relative_intensity": 34, "raman_active": true, "kinetic_energy": "S 86%"}, {"frequency_cm-1": 187, "symmetry": "B2 (∥ b)", "relative_intensity": 7, "raman_active": true, "kinetic_energy": "S 96%"}, {"frequency_cm-1": 204, "symmetry": "A1 (∥ c)", "relative_intensity": 18, "raman_active": true, "kinetic_energy": "S 86%"}, {"frequency_cm-1": 207, "symmetry": "A2", "relative_intensity": null, "raman_active": true, "kinetic_energy": "S 98%", "motion": "stretches Sb–S"}, {"frequency_cm-1": 209, "symmetry": "B2 (∥ b)", "relative_intensity": 28, "raman_active": true, "kinetic_energy": "S 88%"}, {"frequency_cm-1": 211, "symmetry": "B1 (∥ a)", "relative_intensity": 5, "raman_active": true, "kinetic_energy": "S 99%", "motion": "stretches Sb–S"}, {"frequency_cm-1": 228, "symmetry": "B2 (∥ b)", "relative_intensity": 0, "raman_active": true, "kinetic_energy": "S 87%"}, {"frequency_cm-1": 233, "symmetry": "A1 (∥ c)", "relative_intensity": 6, "raman_active": true, "kinetic_energy": "S 93%"}, {"frequency_cm-1": 240, "symmetry": "A1 (∥ c)", "relative_intensity": 1, "raman_active": true, "kinetic_energy": "S 95%", "motion": "stretches Sb–S"}, {"frequency_cm-1": 253, "symmetry": "B2 (∥ b)", "relative_intensity": 1, "raman_active": true, "kinetic_energy": "S 95%"}, {"frequency_cm-1": 267, "symmetry": "A1 (∥ c)", "relative_intensity": 3, "raman_active": true, "kinetic_energy": "S 89%", "motion": "stretches In–S"}, {"frequency_cm-1": 270, "symmetry": "A1 (∥ c)", "relative_intensity": 8, "raman_active": true, "kinetic_energy": "S 80%, In 19%", "motion": "stretches In–S"}, {"frequency_cm-1": 270, "symmetry": "B2 (∥ b)", "relative_intensity": 0, "raman_active": true, "kinetic_energy": "S 91%", "motion": "stretches In–S"}, {"frequency_cm-1": 278, "symmetry": "B2 (∥ b)", "relative_intensity": 12, "raman_active": true, "kinetic_energy": "S 83%"}, {"frequency_cm-1": 290, "symmetry": "B1 (∥ a)", "relative_intensity": 21, "raman_active": true, "kinetic_energy": "S 83%, In 17%", "motion": "stretches In–S"}, {"frequency_cm-1": 291, "symmetry": "A2", "relative_intensity": null, "raman_active": true, "kinetic_energy": "S 84%, In 16%", "motion": "stretches In–S"}, {"frequency_cm-1": 308, "symmetry": "A1 (∥ c)", "relative_intensity": 0, "raman_active": true, "kinetic_energy": "S 84%", "motion": "stretches Sb–S"}, {"frequency_cm-1": 310, "symmetry": "B2 (∥ b)", "relative_intensity": 17, "raman_active": true, "kinetic_energy": "S 84%", "motion": "stretches Sb–S"}, {"frequency_cm-1": 325, "symmetry": "A1 (∥ c)", "relative_intensity": 9, "raman_active": true, "kinetic_energy": "S 85%", "motion": "stretches In–S"}, {"frequency_cm-1": 342, "symmetry": "B2 (∥ b)", "relative_intensity": 0, "raman_active": true, "kinetic_energy": "S 80%, In 19%", "motion": "stretches In–S"}]}}, "ground_state": {"method": "r²SCAN+rVV10", "program": "dft", "energy_above_hull_meV_per_atom": 10, "magnetic_order": "none"}, "notes_on_the_results": {"notes": ["The mode at 72i cm⁻¹ would give the strongest line if its frequency were real. No line or strength counts as a value, since the structure is unstable.", "The Born charges, as means over directions and each element's atoms, are 2.81 for Ba, 2.77 for In, 4.31 for Sb and −2.54 for S. A line's dipole needn't follow from the mean Born charges, since their principal values run from 2.11 to 3.13 for In, from 2.58 to 6.94 for Sb and from −4.87 to −1.48 for S.", "An imaginary frequency means that in r²SCAN+rVV10 the crystal would distort along that vibration. Moving the atoms along the vibration at 72i cm⁻¹ would lower the space group to Cc."]}, "run_times": {"this_property": ["r²SCAN+rVV10 finite-difference Γ-point phonons with their ground state (18 atoms, 40 k-points): 2.3 min on 16 vCPUs (AMD EPYC).", "r²SCAN DFPT permittivity and Born charges with their ground state (18 atoms, 40 k-points, further k-points of its own for the field's response): 44 s on 16 vCPUs (AMD EPYC).", "Together these used 48 vCPU-minutes."]}}